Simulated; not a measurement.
{"formula": "C12H24MnN10O8", "space_group": "P-1", "property": "magnetic ground state among collinear orders", "method": {"name": "r²SCAN+rVV10", "program": "dft", "known_error": "On insulators without a U in our tests, it told rightly whether a magnet has a net moment or is an antiferromagnet in 124 of 135, missed measured ordered moments by 0.4 μB on average, and gave an order to 9 of 22 that really have none. Its competing phases and elements may have used any of our builds. Put on one zero, their energies agreed within 0.13 meV per atom in nine of ten, but about one magnetic run in fifty ended in another state."}, "notes": ["The moments are spins alone, and a site's is that within a sphere whose radius is about 0.4 of its atom's shortest bond.", "Without a U, the gap in r²SCAN+rVV10 of a compound with moments on an open d shell can be several times too narrow."], "caution": "Some of these results are doubtful; see the notes after them.", "structure": {"cell": {"a": 7.922, "b": 8.59, "c": 8.565, "alpha": 83.45, "beta": 65.72, "gamma": 71.03}, "sites": [["Mn", "1a", 0, 0, 0], ["C", "2i", 0.0001, 0.1587, 0.3042], ["C", "2i", 0.0415, 0.7785, 0.537], ["C", "2i", 0.0946, 0.2923, 0.4786], ["C", "2i", 0.2109, 0.7896, 0.4004], ["C", "2i", 0.2756, 0.9198, 0.5936], ["C", "2i", 0.3296, 0.8603, 0.4305], ["O", "2i", 0.0919, 0.7443, 0.0487], ["O", "2i", 0.2991, 1.0017, 0.9381], ["O", "2i", 0.3503, 0.5101, 0.8028], ["O", "2i", 0.4153, 0.2464, 0.0001], ["N", "2i", 0.0892, 0.3377, 0.6252], ["N", "2i", 0.1115, 0.912, 0.7247], ["N", "2i", 0.2408, 0.3936, 0.5799], ["N", "2i", 0.2466, 0.3194, 0.3452], ["N", "2i", 0.3341, 0.3829, 0.4129], ["H", "2i", 0.0356, 0.6973, 0.1629], ["H", "2i", 0.1304, 0.1646, 0.1957], ["H", "2i", 0.18, 0.6568, 0.9615], ["H", "2i", 0.249, 0.7437, 0.2737], ["H", "2i", 0.3054, 0.4731, 0.7254], ["H", "2i", 0.3348, 0.0959, 0.9561], ["H", "2i", 0.3642, 0.975, 0.6233], ["H", "2i", 0.3477, 0.286, 0.1215], ["H", "2i", 0.3839, 0.9041, 0.9703], ["H", "2i", 0.4005, 0.3442, 0.9282], ["H", "2i", 0.463, 0.8698, 0.328], ["H", "2i", 0.4606, 0.5491, 0.7256]], "relaxed_in": "r²SCAN+rVV10", "starting_structure": "a measured one from the Crystallography Open Database"}, "values": {"magnetic_order": "ferromagnetic", "kind_of_order_is_decided_in_this_method": false, "net_moment_μB_per_formula_unit": 5.0, "magnetisation_T": 0.12, "site_moments_μB": {"Mn": 4.21}}, "ground_state": {"method": "r²SCAN+rVV10", "program": "dft", "energy_above_hull_meV_per_atom": 184}, "notes_on_the_results": {"notes": ["Its volume ends 6% smaller than in the measured structure from which it began. The calculation leaves out thermal and zero-point expansion.", "The magnetic order is undecided, since the lowest states are too close to rank with confidence. One of them has opposed spins and no net moment, and the values are for another. The spins lie 7.9 Å or more apart and hardly couple, so they would be paramagnetic at all but the lowest temperatures.", "This is the lowest state found from eight collinear starts. With the full k-points, and relaxed only where that promised a gain, the best other state, in which the share of Mn–Mn pairs that are opposed is all at 7.92 Å, none at 8.56 Å and none at 8.59 Å, lies within 0.1 meV per Mn of it.", "Holding a net 1 μB per Mn in place of 5 costs 1.9 eV with no atom moved, so that wasn't relaxed. Holding a net 3 μB per Mn in place of 5 costs 1.6 eV with no atom moved, so that wasn't relaxed."]}}